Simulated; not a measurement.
{"formula": "Mg2SiS4", "space_group": "Pnma", "property": "band gap under pressure", "method": {"name": "r²SCAN, from cells of slightly less and more volume with the shape and atoms relaxed, at 0 K", "program": "dft", "known_error": "In our tests of r²SCAN on nine mostly stiff crystals without moments, the gap's dE/d ln V was on average 1.0 eV from the measured one and its dE/dP 7 meV per GPa, though a soft crystal's error per GPa can be many times that."}, "notes": ["The remaining notes are on the crystal's structure and ground state.", "The gap in r²SCAN is typically 20 to 30% too narrow, by our tests."], "caution": "Some of these results are doubtful; see the notes after them.", "structure": {"cell": {"a": 12.722, "b": 7.434, "c": 5.926}, "sites": [["Mg", "4a", 0, 0, 0], ["Mg", "4c", 0.2312, 0.25, 0.4927], ["Si", "4c", 0.4105, 0.25, 0.9059], ["S", "4c", 0.065, 0.25, 0.739], ["S", "4c", 0.4078, 0.25, 0.2611], ["S", "8d", 0.1661, 0.5242, 0.2533]], "relaxed_in": "r²SCAN", "starting_structure": "a calculated one from the Materials Project"}, "values": {"gap_slope_with_pressure_meV_per_GPa": -1.9, "gap_slope_with_log_volume_eV": 0.11, "least_direct_gap_slope_with_log_volume_eV": 0.11, "hydrostatic_bulk_modulus_GPa": 59.2}, "ground_state": {"method": "r²SCAN", "program": "dft", "energy_above_hull_meV_per_atom": 0, "band_gap_eV": 3.46, "magnetic_order": "none"}, "notes_on_the_results": {"notes": ["With 2% less and more volume (steps of 0.02 in ln V), and the shape and atoms relaxed, the pressure changes by +1.24 and −1.13 GPa, which is a bulk modulus of 59.2 GPa. Each 1% of volume changes a by 0.39%, b by 0.39% and c by 0.22%.", "The r²SCAN gap changes by −3 meV when squeezed and by +1 meV when stretched, so dE/d ln V is 0.11 eV and dE/dP is −1.9 meV per GPa. The two sides differ, so that slope is rough.", "The gap stays direct, so the least direct gap has nearly the same slope.", "A slope of under 1 eV in the volume is within the method's error, so even its sign is unsure."]}, "run_times": {"this_property": ["r²SCAN relaxation in a fixed cell, 6 runs (28 atoms, 105 k-points): from 11 s (1 step) to 36 s (5 steps) on 16 vCPUs (AMD EPYC), summing to 2.2 min.", "r²SCAN single point with band energies, 3 runs (28 atoms, 16 k-points, bands at 33 k-points): 11 to 13 s each on 16 vCPUs (AMD EPYC), summing to 36 s.", "Together these used 46 vCPU-minutes."]}}